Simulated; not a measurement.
{"material": "amorphous Nb₀.₆Si₀.₄O₂.₃ on monolayer MoTe₂", "family": "amorphous insulators on monolayer channels", "design": {"channel": "MoTe2", "host": "Nb", "guest": "Si", "share": 0.4, "nitrogen": 0}, "what": "one periodic stack of amorphous Nb₀.₆Si₀.₄O₂.₃ and monolayer MoTe₂, with two interfaces", "formula": "Mo12Nb26H8O103Si17Te24", "method": "A stack is periodic, with one perfect trigonal prismatic sheet of 12 formula units between the two faces of a film of the insulator. The film was melted and quenched alone by the learned potential PET-MAD, with every mass set to 25 u, and four hydrogens on each face, which extra anions balance (two H₂O in an oxide). Restraints kept it within 21 Å, the anions apart, and each hydrogen on an anion near its face. That potential, with D3's dispersion, laid the sheet on the film and set the stack's height. Then r²SCAN+rVV10 relaxed its atoms for up to about eight steps at Γ, and r²SCAN at one other k-point lined up the sheet and the film's middle by the potentials at their atoms. The insulator's edges are medians over 6 cells of the glass alone, which PET-MAD quenched and r²SCAN relaxed. They are from PBE0 with 1/ε∞ of exact exchange, in one snapshot of PET-MAD's zero-point and 300 K vibrations. The sheet is cut from the 2H crystal, as r²SCAN+rVV10 relaxes that. Its edges are the free sheet's in HSE06, each moved as spin–orbit coupling moves r²SCAN's. The code is our DFT code, but for the crystal, the spin–orbit shifts and the glass's ε∞, which are VASP's. VASP is version 6.6.1, in our patched build r9 for the channel, and our patched build r10 for the permittivity. Stacks and cells of the glass are tested by their structures, with limits of our own, and those that fail are left out of the means. A stack fails if its film flew apart in the melt, if its film is polarised, if it holds a molecule of N₂, or if it partly crystallised. A cell of the glass fails for either of the last two reasons, and also counts as partly crystallised if neighbouring cations' bond-order vectors q₆ overlap by over 0.5 on average. One with a bond between two anions is also run in r²SCAN on 2×2×2 k-points, and fails unless it has a gap of at least 0.5 eV there. Any that fail several tests are counted under only one. The method's own check against measurements was made without these tests. A film counts as polarised if its ions' formal charges, such as −2 for O, add up to a dipole of over 15 e Å, or if its potential varies by over 1 eV with depth. That potential is r²SCAN's at the atoms, less the bulk glass's, averaged over each of six layers 3 Å deep, and without the part that the two surfaces share in the median of this design's films. In 1 of the 6 cells of the glass that count, the relaxation stopped with a force of over 0.1 eV/Å left. The largest is 0.11 eV/Å. In 5 of the 6 cells of the glass that count, the conduction edge passes over a different number of empty levels in the snapshot than at rest, so its shift with the vibrations is partly a change of level. PET-MAD gives forces in two ways, as the gradient of its energy and by a quicker direct prediction, which needn't agree with it. The glass alone was quenched with the gradient. The stacks, and the glasses in the method's own check against measurements, were quenched with the direct forces.", "check_against_measurements": {"summary": "This method failed its check, against 20 barriers for holes by photoemission on MoS₂ and WS₂ of one or more layers. A change of insulator was 1.31 eV off (root mean square), where 0.5 was allowed and predicting no change gives 1.28. The values were 1.0 eV off, and the worst, one each of TiO₂ and ZnO, 2.5 eV. Three changes of channel on silica were 0.95 eV off, against 0.57. Six conduction edges by internal photoemission were from 0.4 eV too low to 1.4 eV too high. These figures are from before hydrogen was tethered to the anions in the melt. The channel's gap, which the barrier for electrons subtracts, is unchecked, as are the density, the permittivity and the bonds.", "properties": {}}, "caveats": ["A stack has a gap if r²SCAN gives it over 0.3 eV at its one k-point. The others are averaged in, and the mean is unsound if they are the majority.", "By our own rule, a cell is partly crystallised if its cations' strongest Bragg peak is over half a perfect crystal's. Glassy ones have 0.15 to 0.4 of it, and some lie between.", "The hybrid's gaps of these glasses can miss those of real films by about 2 eV either way. Silica's is 9.9 eV against a measured 8.9 (Afanas'ev and Stesmans, 2000).", "The quick quench leaves defects in some films, such as molecules of water, or silicon with under four anions."], "caution": "Some of these results are doubtful; see the notes after them.", "this_stack": {"electron_barrier_ev": -0.004, "hole_barrier_ev": 4.453, "r2scan_gap_at_one_k_point_ev": 0.508}, "mean_of_all_stacks": {"electron_barrier_ev": null, "hole_barrier_ev": null, "percent_with_a_gap": 46.667}, "stacks_in_the_mean": "15 of 16", "partly_crystallised": false, "strongest_bragg_peak_of_the_cations": 0.3, "closest_pair_across_without_hydrogen": {"atoms": "Te–O", "angstrom": 3.21}, "hydrogens_on_no_anion": 0, "oxygens_with_two_or_more_hydrogens": 0, "silicons_with_under_four_anions": 0, "quench_ps": 14.7, "structure_from_learned_potential": {"lattice_angstrom": [[12.271, 0.0, 0.0], [-6.135, 10.627, 0.0], [0.0, 0.0, 27.672]], "sites_fractional": [["Mo", 0.1458, 0.6593, 0.0614], ["Te", 0.8113, 0.3267, 0.9973], ["Te", 0.8131, 0.3278, 0.1263], ["Mo", 0.3123, 0.9938, 0.0616], ["Te", 0.979, 0.6598, 0.9965], ["Te", 0.979, 0.6607, 0.126], ["Mo", 0.1436, 0.1578, 0.0597], ["Te", 0.8121, 0.8259, 0.9955], ["Te", 0.8111, 0.8262, 0.1261], ["Mo", 0.3117, 0.4941, 0.0609], ["Te", 0.9776, 0.1592, 0.9951], ["Te", 0.9762, 0.1567, 0.1244], ["Mo", 0.4794, 0.8271, 0.0616], ["Te", 0.1455, 0.4933, 0.9959], ["Te", 0.1454, 0.4923, 0.1263], ["Mo", 0.4794, 0.3269, 0.0607], ["Te", 0.1465, 0.9922, 0.9957], ["Te", 0.1447, 0.9939, 0.1259], ["Mo", 0.6454, 0.6601, 0.0609], ["Te", 0.3119, 0.328, 0.9963], ["Te", 0.3094, 0.3237, 0.1237], ["Mo", 0.8104, 0.9915, 0.0603], ["Te", 0.4789, 0.6607, 0.9961], ["Te", 0.479, 0.6596, 0.1263], ["Mo", 0.6453, 0.1601, 0.0622], ["Te", 0.3122, 0.8265, 0.9968], ["Te", 0.3126, 0.8266, 0.1263], ["Mo", 0.8116, 0.4939, 0.0615], ["Te", 0.4787, 0.1594, 0.9964], ["Te", 0.4789, 0.1614, 0.1267], ["Mo", 0.9786, 0.8272, 0.061], ["Te", 0.6457, 0.4936, 0.996], ["Te", 0.6444, 0.4935, 0.1261], ["Mo", 0.9792, 0.3265, 0.0609], ["Te", 0.6443, 0.9943, 0.9965], ["Te", 0.6463, 0.9929, 0.1266], ["Si", 0.9162, 0.5245, 0.56], ["O", 0.8213, 0.5759, 0.5736], ["Nb", 0.6622, 0.49, 0.7861], ["O", 0.0621, 0.7687, 0.692], ["Si", 0.3668, 0.7098, 0.65], ["Nb", 0.6195, 0.7671, 0.5831], ["O", 0.0125, 0.6706, 0.3374], ["O", 0.3376, 0.2326, 0.8931], ["Si", 0.7282, 0.3522, 0.4917], ["Nb", 0.2087, 0.0856, 0.3175], ["O", 0.1513, 0.9515, 0.7442], ["Nb", 0.7533, 0.977, 0.8289], ["O", 0.8739, 0.2131, 0.6052], ["Si", 0.4978, 0.4697, 0.2552], ["O", 0.5654, 0.4448, 0.5516], ["O", 0.9696, 0.3456, 0.8943], ["O", 0.7976, 0.194, 0.2438], ["O", 0.1626, 0.3737, 0.5621], ["O", 0.3445, 0.1192, 0.4793], ["O", 0.2009, 0.1699, 0.2602], ["O", 0.19, 0.6874, 0.407], ["O", 0.4781, 0.4808, 0.3126], ["Nb", 0.9379, 0.1732, 0.258], ["O", 0.4927, 0.3831, 0.4579], ["O", 0.1039, 0.0474, 0.8766], ["O", 0.4344, 0.5912, 0.5588], ["O", 0.1703, 0.1748, 0.3599], ["O", 0.66, 0.4327, 0.6358], ["O", 0.6644, 0.6477, 0.6034], ["O", 0.3853, 0.9876, 0.7294], ["O", 0.8817, 0.0118, 0.3987], ["O", 0.4943, 0.4466, 0.7698], ["O", 0.9894, 0.2222, 0.3202], ["Si", 0.0004, 0.9555, 0.8361], ["O", 0.9408, 0.1976, 0.5011], ["O", 0.4318, 0.6564, 0.3461], ["O", 0.8547, 0.7822, 0.7357], ["Si", 0.4441, 0.5336, 0.3608], ["O", 0.5602, 0.5795, 0.3978], ["O", 0.033, 0.1203, 0.5652], ["O", 0.3299, 0.1662, 0.7245], ["O", 0.2259, 0.3801, 0.2989], ["Si", 0.1184, 0.2894, 0.7224], ["O", 0.6017, 0.6586, 0.7193], ["O", 0.1627, 0.2845, 0.8589], ["O", 0.2871, 0.0298, 0.3808], ["Nb", 0.2748, 0.5481, 0.5535], ["O", 0.3148, 0.4328, 0.3868], ["O", 0.0855, 0.4771, 0.8154], ["O", 0.8589, 0.9156, 0.8537], ["Nb", 0.5102, 0.8135, 0.3154], ["O", 0.983, 0.5504, 0.442], ["O", 0.5034, 0.7881, 0.6222], ["Si", 0.1734, 0.096, 0.7565], ["Si", 0.2225, 0.3103, 0.2497], ["O", 0.43, 0.9107, 0.3264], ["O", 0.838, 0.3446, 0.7994], ["Nb", 0.0269, 0.5528, 0.3763], ["Nb", 0.2349, 0.8923, 0.6893], ["O", 0.2189, 0.2366, 0.6207], ["O", 0.007, 0.8302, 0.8224], ["O", 0.2597, 0.6244, 0.609], ["O", 0.0268, 0.2677, 0.7677], ["Nb", 0.1478, 0.335, 0.3611], ["Si", 0.745, 0.9953, 0.3871], ["O", 0.5316, 0.1906, 0.7799], ["O", 0.6853, 0.4176, 0.7284], ["O", 0.7644, 0.3008, 0.6703], ["O", 0.6535, 0.9279, 0.4338], ["O", 0.2601, 0.1751, 0.804], ["O", 0.0564, 0.261, 0.42], ["O", 0.8876, 0.1404, 0.8436], ["Si", 0.4442, 0.1369, 0.733], ["Nb", 0.4307, 0.5028, 0.7155], ["O", 0.9687, 0.4823, 0.6083], ["Nb", 0.4523, 0.2944, 0.5129], ["Nb", 0.8639, 0.0997, 0.557], ["O", 0.8947, 0.0147, 0.254], ["Si", 0.6753, 0.5224, 0.5898], ["O", 0.0325, 0.0372, 0.7871], ["O", 0.3605, 0.4024, 0.2268], ["O", 0.1007, 0.6887, 0.7724], ["O", 0.1935, 0.8539, 0.4754], ["O", 0.3828, 0.1388, 0.3013], ["Nb", 0.7205, 0.26, 0.3795], ["O", 0.3794, 0.618, 0.6877], ["O", 0.6315, 0.9038, 0.8781], ["Nb", 0.6597, 0.5049, 0.4162], ["Nb", 0.9869, 0.5155, 0.7733], ["Nb", 0.9493, 0.7823, 0.3565], ["Nb", 0.0299, 0.3061, 0.836], ["Nb", 0.3423, 0.2097, 0.6464], ["Si", 0.2161, 0.1848, 0.8578], ["O", 0.115, 0.4714, 0.3583], ["O", 0.7005, 0.0368, 0.5248], ["O", 0.8359, 0.3907, 0.5325], ["O", 0.519, 0.7885, 0.2543], ["Nb", 0.1406, 0.6796, 0.4713], ["Nb", 0.9955, 0.7677, 0.7576], ["Si", 0.6943, 0.9275, 0.4894], ["O", 0.135, 0.1675, 0.7147], ["O", 0.8688, 0.5864, 0.7772], ["O", 0.2588, 0.4059, 0.7354], ["O", 0.6713, 0.0758, 0.8062], ["O", 0.9838, 0.4642, 0.7113], ["O", 0.2828, 0.2686, 0.529], ["O", 0.5889, 0.2576, 0.512], ["O", 0.8115, 0.6464, 0.3919], ["O", 0.7364, 0.4833, 0.4726], ["Nb", 0.2142, 0.0019, 0.4435], ["O", 0.2573, 0.0155, 0.647], ["O", 0.1113, 0.0751, 0.4638], ["Si", 0.6605, 0.3446, 0.6779], ["O", 0.0402, 0.8778, 0.4076], ["O", 0.6223, 0.1835, 0.3166], ["O", 0.0381, 0.6277, 0.5316], ["O", 0.8694, 0.4038, 0.3577], ["O", 0.5877, 0.6048, 0.2302], ["O", 0.6084, 0.792, 0.5156], ["O", 0.4305, 0.3963, 0.6701], ["Nb", 0.9821, 0.1069, 0.4529], ["O", 0.6981, 0.6561, 0.803], ["O", 0.8424, 0.9633, 0.4927], ["O", 0.0954, 0.284, 0.2212], ["O", 0.2503, 0.6256, 0.4983], ["O", 0.563, 0.3849, 0.2457], ["O", 0.0572, 0.3158, 0.6744], ["O", 0.7116, 0.8718, 0.773], ["Si", 0.7148, 0.7458, 0.756], ["Nb", 0.4625, 0.0754, 0.343], ["O", 0.4226, 0.22, 0.5933], ["Si", 0.1722, 0.2444, 0.5662], ["O", 0.6761, 0.9124, 0.3396], ["O", 0.3107, 0.7967, 0.6687], ["O", 0.6563, 0.1993, 0.8862], ["O", 0.6538, 0.391, 0.836], ["O", 0.841, 0.8144, 0.3187], ["O", 0.0893, 0.9205, 0.3121], ["O", 0.5379, 0.1325, 0.4016], ["O", 0.5237, 0.2135, 0.6834], ["O", 0.759, 0.2904, 0.446], ["Nb", 0.6761, 0.2275, 0.8178], ["O", 0.7662, 0.1341, 0.3783], ["Nb", 0.9314, 0.3522, 0.6509], ["O", 0.7641, 0.9206, 0.5903], ["O", 0.6427, 0.3803, 0.3777], ["H", 0.8599, 0.8826, 0.2958], ["H", 0.7344, 0.1979, 0.2638], ["H", 0.5259, 0.3058, 0.2628], ["H", 0.5697, 0.6723, 0.2365], ["H", 0.4166, 0.2766, 0.8762], ["H", 0.8909, 0.2855, 0.9089], ["H", 0.5721, 0.932, 0.8841], ["H", 0.6503, 0.262, 0.9052]]}, "structure_after_r2scan": {"lattice_angstrom": [[12.271, 0.0, 0.0], [-6.135, 10.627, 0.0], [0.0, 0.0, 27.672]], "sites_fractional": [["Mo", 0.0908, 0.6449, 0.0635], ["Te", 0.7614, 0.315, 0.9991], ["Te", 0.7605, 0.3148, 0.1265], ["Mo", 0.261, 0.9834, 0.063], ["Te", 0.9289, 0.6486, 0.9972], ["Te", 0.9257, 0.6468, 0.1287], ["Mo", 0.0895, 0.1422, 0.0622], ["Te", 0.7614, 0.814, 0.9983], ["Te", 0.76, 0.8136, 0.1271], ["Mo", 0.2612, 0.4844, 0.0632], ["Te", 0.9267, 0.1463, 0.997], ["Te", 0.9263, 0.1456, 0.1278], ["Mo", 0.4295, 0.8132, 0.063], ["Te", 0.0957, 0.4827, 0.9981], ["Te", 0.0939, 0.4803, 0.1289], ["Mo", 0.4305, 0.3131, 0.0612], ["Te", 0.0939, 0.9789, 0.9973], ["Te", 0.0937, 0.9804, 0.1287], ["Mo", 0.5915, 0.6453, 0.0622], ["Te", 0.2586, 0.3144, 0.9987], ["Te", 0.2606, 0.3113, 0.1244], ["Mo", 0.7602, 0.9822, 0.0625], ["Te", 0.4267, 0.6473, 0.9971], ["Te", 0.4285, 0.6474, 0.1288], ["Mo", 0.5911, 0.1446, 0.0624], ["Te", 0.2601, 0.8133, 0.9992], ["Te", 0.261, 0.8144, 0.1273], ["Mo", 0.7613, 0.4846, 0.062], ["Te", 0.4266, 0.1455, 0.9967], ["Te", 0.4282, 0.1488, 0.1282], ["Mo", 0.9297, 0.8137, 0.063], ["Te", 0.5943, 0.4816, 0.9962], ["Te", 0.5934, 0.4799, 0.1267], ["Mo", 0.9306, 0.3139, 0.0628], ["Te", 0.5933, 0.9795, 0.9976], ["Te", 0.5941, 0.981, 0.1282], ["Si", 0.9293, 0.5304, 0.5594], ["O", 0.8323, 0.578, 0.5743], ["Nb", 0.6677, 0.4921, 0.7837], ["O", 0.065, 0.7738, 0.6906], ["Si", 0.3715, 0.7144, 0.6487], ["Nb", 0.6291, 0.774, 0.5851], ["O", 0.0396, 0.6662, 0.3336], ["O", 0.3362, 0.2449, 0.8909], ["Si", 0.7451, 0.3567, 0.491], ["Nb", 0.2354, 0.0871, 0.3171], ["O", 0.1538, 0.9583, 0.741], ["Nb", 0.7493, 0.9787, 0.8269], ["O", 0.891, 0.2211, 0.6048], ["Si", 0.5215, 0.467, 0.2575], ["O", 0.5798, 0.4527, 0.5498], ["O", 0.9662, 0.338, 0.8946], ["O", 0.8225, 0.1994, 0.2492], ["O", 0.1736, 0.3778, 0.5607], ["O", 0.3623, 0.1243, 0.4786], ["O", 0.2255, 0.1728, 0.2617], ["O", 0.2078, 0.6948, 0.4071], ["O", 0.4984, 0.4718, 0.3155], ["Nb", 0.9603, 0.1761, 0.2627], ["O", 0.5141, 0.3861, 0.4549], ["O", 0.1047, 0.057, 0.8728], ["O", 0.4469, 0.5938, 0.5621], ["O", 0.1977, 0.1746, 0.3619], ["O", 0.6628, 0.4407, 0.6366], ["O", 0.6796, 0.6568, 0.6029], ["O", 0.3854, 0.9938, 0.7278], ["O", 0.904, 0.0171, 0.4069], ["O", 0.5, 0.4433, 0.7625], ["O", 0.0153, 0.2253, 0.3259], ["Si", 0.0016, 0.9641, 0.833], ["O", 0.9249, 0.2044, 0.4976], ["O", 0.4574, 0.6556, 0.3443], ["O", 0.8533, 0.7836, 0.7349], ["Si", 0.468, 0.5337, 0.3615], ["O", 0.5878, 0.5857, 0.3977], ["O", 0.0466, 0.1313, 0.5429], ["O", 0.3314, 0.1726, 0.721], ["O", 0.2505, 0.3786, 0.3029], ["Si", 0.124, 0.2993, 0.7226], ["O", 0.6022, 0.6597, 0.7161], ["O", 0.1607, 0.2922, 0.8545], ["O", 0.3109, 0.0293, 0.3811], ["Nb", 0.2889, 0.5518, 0.5529], ["O", 0.3403, 0.4358, 0.3896], ["O", 0.0845, 0.4846, 0.8149], ["O", 0.8587, 0.9192, 0.8495], ["Nb", 0.5421, 0.8163, 0.3163], ["O", 0.0027, 0.5482, 0.4417], ["O", 0.5108, 0.7946, 0.6231], ["Si", 0.1751, 0.1024, 0.7536], ["Si", 0.2463, 0.3138, 0.2516], ["O", 0.4577, 0.9094, 0.3285], ["O", 0.8405, 0.3497, 0.8019], ["Nb", 0.0492, 0.5505, 0.3762], ["Nb", 0.2379, 0.8964, 0.6875], ["O", 0.2065, 0.2155, 0.6132], ["O", 0.0129, 0.8402, 0.8199], ["O", 0.2683, 0.6316, 0.606], ["O", 0.0266, 0.2761, 0.7656], ["Nb", 0.1726, 0.3291, 0.3646], ["Si", 0.7687, 0.998, 0.3903], ["O", 0.5306, 0.1965, 0.7783], ["O", 0.6982, 0.4163, 0.7278], ["O", 0.7686, 0.304, 0.664], ["O", 0.6674, 0.9306, 0.4348], ["O", 0.2606, 0.1821, 0.801], ["O", 0.0939, 0.2605, 0.4288], ["O", 0.8852, 0.1415, 0.8383], ["Si", 0.4456, 0.1438, 0.7308], ["Nb", 0.4311, 0.5025, 0.7127], ["O", 0.9842, 0.4922, 0.6082], ["Nb", 0.4706, 0.3021, 0.5102], ["Nb", 0.864, 0.1109, 0.5527], ["O", 0.92, 0.0184, 0.2608], ["Si", 0.6861, 0.5292, 0.5894], ["O", 0.0331, 0.0419, 0.7828], ["O", 0.3844, 0.4056, 0.2292], ["O", 0.0979, 0.6918, 0.771], ["O", 0.2164, 0.8587, 0.4778], ["O", 0.4067, 0.1369, 0.3018], ["Nb", 0.7407, 0.2601, 0.3789], ["O", 0.3787, 0.6184, 0.6858], ["O", 0.6293, 0.91, 0.8751], ["Nb", 0.688, 0.5105, 0.4133], ["Nb", 0.9836, 0.5177, 0.7733], ["Nb", 0.9803, 0.7811, 0.3522], ["Nb", 0.0247, 0.3108, 0.8351], ["Nb", 0.3401, 0.2104, 0.6428], ["Si", 0.2172, 0.1948, 0.8549], ["O", 0.1376, 0.4674, 0.3644], ["O", 0.6967, 0.037, 0.526], ["O", 0.8512, 0.3953, 0.5327], ["O", 0.5563, 0.7975, 0.2554], ["Nb", 0.157, 0.6826, 0.471], ["Nb", 0.9976, 0.7744, 0.7562], ["Si", 0.6977, 0.9285, 0.4912], ["O", 0.1386, 0.1769, 0.712], ["O", 0.869, 0.5924, 0.7777], ["O", 0.2645, 0.4123, 0.738], ["O", 0.6758, 0.0826, 0.7981], ["O", 0.9781, 0.4645, 0.7111], ["O", 0.3008, 0.2822, 0.5238], ["O", 0.6065, 0.2642, 0.5126], ["O", 0.84, 0.6421, 0.3877], ["O", 0.7566, 0.4894, 0.472], ["Nb", 0.2343, 0.0013, 0.4437], ["O", 0.2621, 0.0176, 0.644], ["O", 0.1191, 0.0554, 0.4637], ["Si", 0.6665, 0.348, 0.6761], ["O", 0.0681, 0.8695, 0.4047], ["O", 0.6412, 0.182, 0.3183], ["O", 0.0502, 0.6335, 0.5306], ["O", 0.8909, 0.4029, 0.3582], ["O", 0.6171, 0.6041, 0.2357], ["O", 0.6107, 0.794, 0.5175], ["O", 0.4185, 0.3948, 0.6644], ["Nb", 0.0029, 0.1105, 0.4617], ["O", 0.6925, 0.6543, 0.8008], ["O", 0.846, 0.9686, 0.4982], ["O", 0.1153, 0.2868, 0.2263], ["O", 0.267, 0.6291, 0.4973], ["O", 0.5853, 0.3808, 0.2488], ["O", 0.0732, 0.3341, 0.6733], ["O", 0.7054, 0.8701, 0.7714], ["Si", 0.7119, 0.7463, 0.7544], ["Nb", 0.4814, 0.0702, 0.3454], ["O", 0.4292, 0.2275, 0.5917], ["Si", 0.1834, 0.2489, 0.5584], ["O", 0.7067, 0.912, 0.343], ["O", 0.3153, 0.8012, 0.6675], ["O", 0.6442, 0.1876, 0.882], ["O", 0.6561, 0.395, 0.8339], ["O", 0.8732, 0.8186, 0.3171], ["O", 0.12, 0.9206, 0.3101], ["O", 0.5583, 0.129, 0.4033], ["O", 0.5276, 0.219, 0.6817], ["O", 0.7755, 0.2935, 0.4459], ["Nb", 0.6743, 0.2261, 0.816], ["O", 0.7889, 0.1358, 0.3798], ["Nb", 0.9408, 0.3604, 0.6503], ["O", 0.7698, 0.9273, 0.5914], ["O", 0.6622, 0.3783, 0.3773], ["H", 0.8881, 0.8887, 0.2951], ["H", 0.7484, 0.19, 0.2658], ["H", 0.5459, 0.3001, 0.2649], ["H", 0.5968, 0.6711, 0.237], ["H", 0.4189, 0.2893, 0.8767], ["H", 0.8908, 0.3208, 0.9118], ["H", 0.6146, 0.939, 0.906], ["H", 0.6628, 0.2462, 0.9088]]}, "definitions": "The barrier for holes is the channel's valence edge less the insulator's, and that for electrons is the insulator's conduction edge less the channel's. By our own rule, the glass's valence edge passes over one filled level for every 20 anions, which in oxides usually puts it 0.2 to 0.7 eV under the highest, and with nitrogen can put it further. Its conduction edge passes over up to as many empty levels that are spread over fewer than ten atoms.", "notes_on_the_results": {"caveats": ["The barriers rest on the dipoles of the film's faces, which the potential and the assumed amount of hydrogen set, and the standard errors leave that out. The potential feels no long-range field, and nothing keeps a film unpolarised. So a stack's barriers are for the film's middle, between faces whose own can differ by up to 1 eV in the stacks that count. An insulator that is grown on a sheet may meet it quite differently, and its screening of the sheet's gap isn't included."], "why_null": "Most of this design's stacks have no gap, so charge can cross their interfaces and pin the line-up. The mean barriers are left null, as are those of each stack with no gap."}, "run_times": ["r²SCAN and HSE06 on the channel in our DFT code, 2 runs (3 to 12 atoms): 17 to 235 s each on 16 vCPUs (AMD EPYC, Intel Xeon).", "melt and quench of the film with PET-MAD, 16 runs (154 atoms): 963 to 2,609 s each on 4 vCPUs (AMD EPYC, Intel Xeon).", "relaxation of the sheet on the film with PET-MAD and D3, 16 runs (190 atoms): 459 to 737 s each on 4 vCPUs (AMD EPYC).", "r²SCAN+rVV10 relaxation of the stack in our DFT code, 16 runs (190 atoms): 121 to 253 s each on 16 vCPUs (AMD EPYC, Intel Xeon).", "melt, quench and vibrations of the glass with PET-MAD, on its energy's gradient, 6 runs (99 atoms): 3,130 to 3,443 s each on 4 vCPUs (AMD EPYC).", "r²SCAN relaxation of the glass in our DFT code, 6 runs (99 atoms): 164 to 548 s each on 16 vCPUs (AMD EPYC, Intel Xeon).", "levels of the glass in our DFT code, once with HSE06 and twice with dielectric-dependent PBE0, 6 runs (99 atoms): 202 to 544 s each on 16 vCPUs (AMD EPYC, Intel Xeon)."]}